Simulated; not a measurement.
{"material": "Al(001) on WC-ended W₂C(110) (ζ-Fe₂N structure)", "family": "metal films on ceramics with which they would react", "design": {"metal": "Al(001)", "substrate": "W2C(110):WC"}, "interface": "Al(001) on WC-ended W₂C(110) (ζ-Fe₂N structure)", "metal_structure": "fcc", "model": "A clean film on a clean face, at 0 K. It is strained to a common cell with at least six of its atoms to a layer, and never to a smaller one or a multiple of that, even where the two lattices match, so it usually meets the face at many different sites. The work of adhesion is the work to part them, or twice the metal's surface energy if that is less. The contact angle follows from it by the Young–Dupré equation.", "method": "r²SCAN+rVV10 with PAW at 450 eV, in the DFT code. The learned potential PET-MAD searched for the face's reconstruction and the film's placing, and DFT relaxed the lowest that it found, with the ceramic's lower half held and the film's outer layers rigid. There is no dipole correction. Each material's crystal and surface energy, and an insulator's band edges, were calculated once beforehand, and aren't among this design's timed runs.", "check_against_measurements": {"summary": "This method failed its check. On 45 pairs that would react, changes in the work of adhesion were 1.3 J/m² from those of liquid drops, mostly read at second hand, where 0.45 was allowed and predicting none gives 0.94. Under half of the large changes had the right sign. The drops' works were divided by 0.78, for temperature. A real drop lies on the products of its reaction, while this film lies on the unreacted crystal. The angle was not scored, and the height and any barrier are unchecked.", "properties": {}}, "known_limit": "The work to part is the strained film's, while the metal's surface energy is the unstrained one. The contact angle, the cap on the work of adhesion and any interface energy therefore mix the two, and may be biased where the strain changes the film's area by over 5%, as it does in this cell. The size of that bias wasn't calculated.", "warnings": ["This face's ending names its highest atoms, or an ionic crystal's highest cation, which needn't make up its whole outer plane."], "caution": "Some of these results are doubtful; see the notes after them.", "work_of_adhesion_J_per_m2": 2.39, "work_to_part_J_per_m2": 3.38, "work_to_part_before_sides_relax_J_per_m2": 4.84, "work_to_part_by_PET_MAD_J_per_m2": 3.15, "given_back_as_sides_relax_J_per_m2": {"film": 1.08, "ceramic": 0.38}, "contact_angle_degrees": 0, "metal_surface_energy_J_per_m2": 1.2, "ceramic_surface_energy_mean_of_both_faces_J_per_m2": 3.34, "first_layer_above_highest_ceramic_atom_angstrom": 1.41, "first_layer_to_nearest_ceramic_atom": {"Al–W": {"least_angstrom": 2.61, "mean_angstrom": 2.7, "film_atoms": 16, "film_atoms_near_the_least": 16, "near_means_within_angstrom": 0.35}, "Al–C": {"least_angstrom": 2.01, "mean_angstrom": 2.37, "film_atoms": 16, "film_atoms_near_the_least": 12, "near_means_within_angstrom": 0.35}}, "in_the_top_angstrom_of_a_cell_of_the_bare_face": "2 C and 2 W", "area_angstrom2": 119.7, "film_principal_strains": [-0.0233, -0.0376], "angle_as_laid_between_film_shortest_in_plane_bond_and_face_shortest_repeat_degrees": 44.6, "k_mesh": [3, 2, 1], "crystals": ["W₂C is indexed in Pbcn, with a = 4.710 Å, b = 6.064 Å, c = 5.195 Å, as DFT relaxed it. It started from the Materials Project's entry mp-2034, which PET-MAD relaxed first."], "structure_relaxed_by_PET_MAD": {"cell_angstrom": [[-7.679, 0.0, 0.0], [0.0, -15.585, 0.0], [0.0, 0.0, 29.544]], "elements": ["W", "W", "W", "W", "W", "W", "C", "C", "C", "C", "C", "C", "C", "C", "C", "C", "C", "C", "W", "W", "W", "W", "W", "W", "W", "W", "W", "W", "W", "W", "W", "W", "W", "W", "W", "W", "W", "W", "W", "W", "W", "W", "C", "C", "C", "C", "C", "C", "C", "C", "C", "C", "C", "C", "W", "W", "W", "W", "W", "W", "W", "W", "W", "W", "W", "W", "W", "W", "W", "W", "W", "W", "W", "W", "W", "W", "W", "W", "C", "C", "C", "C", "C", "C", "C", "C", "C", "C", "C", "C", "W", "W", "W", "W", "W", "W", "W", "W", "W", "W", "W", "W", "W", "W", "W", "W", "W", "W", "Al", "Al", "Al", "Al", "Al", "Al", "Al", "Al", "Al", "Al", "Al", "Al", "Al", "Al", "Al", "Al", "Al", "Al", "Al", "Al", "Al", "Al", "Al", "Al", "Al", "Al", "Al", "Al", "Al", "Al", "Al", "Al", "Al", "Al", "Al", "Al", "Al", "Al", "Al", "Al", "Al", "Al", "Al", "Al", "Al", "Al", "Al", "Al", "Al", "Al", "Al", "Al", "Al", "Al", "Al", "Al", "Al", "Al", "Al", "Al", "Al", "Al", "Al", "Al"], "positions_angstrom": [[-4.642, -8.372, 5.8], [-4.642, -3.177, 5.8], [-4.642, -13.567, 5.8], [-0.802, -9.812, 5.801], [-0.802, -4.616, 5.801], [-0.802, -15.007, 5.801], [-6.541, -9.176, 5.5], [-6.541, -3.981, 5.5], [-6.541, -14.371, 5.5], [-2.702, -9.008, 5.501], [-2.702, -3.813, 5.501], [-2.702, -14.203, 5.501], [-4.028, -6.5, 6.342], [-4.028, -1.305, 6.342], [-4.028, -11.696, 6.342], [-0.188, -6.488, 6.342], [-0.188, -1.293, 6.342], [-0.188, -11.684, 6.342], [-5.946, -5.66, 6.638], [-5.946, -0.465, 6.638], [-5.946, -10.856, 6.638], [-2.106, -7.328, 6.638], [-2.106, -2.133, 6.638], [-2.106, -12.524, 6.638], [-3.294, -10.022, 7.41], [-3.294, -4.827, 7.41], [-3.294, -15.217, 7.41], [-7.132, -8.162, 7.411], [-7.132, -2.967, 7.411], [-7.132, -13.358, 7.411], [-4.407, -7.373, 8.35], [-4.407, -2.178, 8.35], [-4.407, -12.568, 8.35], [-0.568, -5.616, 8.35], [-0.568, -0.42, 8.35], [-0.568, -10.811, 8.35], [-5.637, -9.985, 9.237], [-5.637, -4.79, 9.237], [-5.637, -15.181, 9.237], [-1.797, -8.198, 9.237], [-1.797, -3.002, 9.237], [-1.797, -13.393, 9.237], [-3.704, -9.118, 9.292], [-3.704, -3.923, 9.292], [-3.704, -14.313, 9.292], [-7.544, -9.065, 9.292], [-7.544, -3.87, 9.292], [-7.544, -14.261, 9.292], [-1.036, -6.494, 10.202], [-1.036, -1.299, 10.202], [-1.036, -11.689, 10.202], [-4.876, -6.494, 10.202], [-4.876, -1.299, 10.202], [-4.876, -11.689, 10.202], [-2.965, -5.617, 10.249], [-2.965, -0.422, 10.249], [-2.965, -10.812, 10.249], [-6.804, -7.371, 10.249], [-6.804, -2.176, 10.249], [-6.804, -12.566, 10.249], [-0.29, -9.97, 11.163], [-0.286, -4.769, 11.167], [-0.3, -15.164, 11.161], [-4.137, -8.219, 11.171], [-4.122, -3.016, 11.169], [-4.138, -13.41, 11.151], [-1.543, -7.34, 12.09], [-1.533, -2.159, 12.082], [-1.557, -12.546, 12.096], [-5.369, -5.634, 12.09], [-5.4, -0.452, 12.077], [-5.37, -10.831, 12.104], [-2.683, -9.984, 13.019], [-2.676, -4.803, 12.986], [-2.702, -15.213, 12.958], [-6.519, -8.172, 12.993], [-6.512, -2.976, 13.004], [-6.55, -13.4, 12.972], [-0.76, -9.107, 12.974], [-0.757, -3.9, 12.994], [-0.795, -14.301, 12.998], [-4.615, -9.085, 13.028], [-4.593, -3.869, 12.99], [-4.625, -14.291, 12.965], [-4.184, -6.468, 15.754], [-4.203, -1.258, 15.82], [-4.255, -11.683, 15.774], [-0.347, -6.465, 15.788], [-0.373, -1.298, 15.767], [-0.415, -11.788, 15.827], [-7.624, -5.647, 13.863], [-7.662, -0.486, 13.847], [-7.656, -10.88, 13.852], [-3.802, -7.298, 13.846], [-3.769, -2.124, 13.9], [-3.852, -12.526, 13.825], [-5.06, -9.946, 14.866], [-5.02, -4.743, 14.795], [-5.036, -15.188, 14.768], [-1.14, -8.196, 14.774], [-1.216, -3.027, 14.803], [-1.242, -13.462, 14.835], [-6.112, -7.262, 15.707], [-6.129, -2.09, 15.726], [-6.162, -12.595, 15.589], [-2.267, -5.672, 15.748], [-2.262, -0.422, 15.708], [-2.313, -10.929, 15.594], [-8.312, -7.527, 17.542], [-7.272, -4.604, 16.43], [-7.384, -9.89, 16.344], [-5.504, -8.715, 17.769], [-4.695, -5.588, 17.548], [-11.139, -3.175, 16.45], [-9.448, -14.556, 17.937], [-7.596, -12.504, 17.82], [-4.966, -11.323, 17.669], [-10.968, -8.348, 16.342], [-8.732, -17.694, 17.52], [-7.177, -15.061, 16.45], [-3.629, -13.563, 16.385], [-9.726, -10.227, 18.093], [-5.98, -18.264, 18.269], [-11.661, -16.295, 17.823], [-11.346, -6.413, 19.983], [-9.69, -4.98, 18.289], [-11.549, -10.392, 19.986], [-9.497, -8.442, 19.993], [-7.82, -6.259, 19.912], [-5.675, -4.582, 20.004], [-11.415, -14.22, 19.808], [-9.427, -12.281, 19.924], [-7.378, -10.229, 19.45], [-5.712, -8.266, 20.217], [-11.114, -18.56, 19.514], [-9.537, -16.363, 19.982], [-7.588, -14.409, 19.891], [-5.78, -12.396, 20.01], [-8.169, -18.893, 19.756], [-5.604, -16.243, 20.02], [-9.531, -6.456, 22.05], [-7.612, -4.508, 22.05], [-9.531, -10.352, 22.05], [-7.612, -8.404, 22.05], [-5.692, -6.456, 22.05], [-11.451, -4.508, 22.05], [-9.531, -14.249, 22.05], [-7.612, -12.3, 22.05], [-5.692, -10.352, 22.05], [-11.451, -8.404, 22.05], [-9.531, -18.145, 22.05], [-7.612, -16.197, 22.05], [-5.692, -14.249, 22.05], [-11.451, -12.3, 22.05], [-5.692, -18.145, 22.05], [-11.451, -16.197, 22.05], [-11.451, -6.456, 24.044], [-9.532, -4.508, 24.044], [-11.451, -10.352, 24.044], [-9.532, -8.404, 24.044], [-7.612, -6.456, 24.044], [-5.692, -4.508, 24.044], [-11.451, -14.249, 24.044], [-9.532, -12.3, 24.044], [-7.612, -10.352, 24.044], [-5.692, -8.404, 24.044], [-11.451, -18.145, 24.044], [-9.532, -16.197, 24.044], [-7.612, -14.249, 24.044], [-5.692, -12.3, 24.044], [-7.612, -18.145, 24.044], [-5.692, -16.197, 24.044]]}, "structure_relaxed_by_DFT": {"cell_angstrom": [[-7.679, 0.0, 0.0], [0.0, -15.585, 0.0], [0.0, 0.0, 29.544]], "elements": ["W", "W", "W", "W", "W", "W", "C", "C", "C", "C", "C", "C", "C", "C", "C", "C", "C", "C", "W", "W", "W", "W", "W", "W", "W", "W", "W", "W", "W", "W", "W", "W", "W", "W", "W", "W", "W", "W", "W", "W", "W", "W", "C", "C", "C", "C", "C", "C", "C", "C", "C", "C", "C", "C", "W", "W", "W", "W", "W", "W", "W", "W", "W", "W", "W", "W", "W", "W", "W", "W", "W", "W", "W", "W", "W", "W", "W", "W", "C", "C", "C", "C", "C", "C", "C", "C", "C", "C", "C", "C", "W", "W", "W", "W", "W", "W", "W", "W", "W", "W", "W", "W", "W", "W", "W", "W", "W", "W", "Al", "Al", "Al", "Al", "Al", "Al", "Al", "Al", "Al", "Al", "Al", "Al", "Al", "Al", "Al", "Al", "Al", "Al", "Al", "Al", "Al", "Al", "Al", "Al", "Al", "Al", "Al", "Al", "Al", "Al", "Al", "Al", "Al", "Al", "Al", "Al", "Al", "Al", "Al", "Al", "Al", "Al", "Al", "Al", "Al", "Al", "Al", "Al", "Al", "Al", "Al", "Al", "Al", "Al", "Al", "Al", "Al", "Al", "Al", "Al", "Al", "Al", "Al", "Al"], "positions_angstrom": [[-4.642, -8.372, 5.8], [-4.642, -3.177, 5.8], [-4.642, -13.567, 5.8], [-0.802, -9.812, 5.801], [-0.802, -4.616, 5.801], [-0.802, -15.007, 5.801], [-6.541, -9.176, 5.5], [-6.541, -3.981, 5.5], [-6.541, -14.371, 5.5], [-2.702, -9.008, 5.501], [-2.702, -3.813, 5.501], [-2.702, -14.203, 5.501], [-4.028, -6.5, 6.342], [-4.028, -1.305, 6.342], [-4.028, -11.696, 6.342], [-0.188, -6.488, 6.342], [-0.188, -1.293, 6.342], [-0.188, -11.684, 6.342], [-5.946, -5.66, 6.638], [-5.946, -0.465, 6.638], [-5.946, -10.856, 6.638], [-2.106, -7.328, 6.638], [-2.106, -2.133, 6.638], [-2.106, -12.524, 6.638], [-3.294, -10.022, 7.41], [-3.294, -4.827, 7.41], [-3.294, -15.217, 7.41], [-7.132, -8.162, 7.411], [-7.132, -2.967, 7.411], [-7.132, -13.358, 7.411], [-4.407, -7.373, 8.35], [-4.407, -2.178, 8.35], [-4.407, -12.568, 8.35], [-0.568, -5.616, 8.35], [-0.568, -0.42, 8.35], [-0.568, -10.811, 8.35], [-5.637, -9.985, 9.237], [-5.637, -4.79, 9.237], [-5.637, -15.181, 9.237], [-1.797, -8.198, 9.237], [-1.797, -3.002, 9.237], [-1.797, -13.393, 9.237], [-3.704, -9.118, 9.292], [-3.704, -3.923, 9.292], [-3.704, -14.313, 9.292], [-7.544, -9.065, 9.292], [-7.544, -3.87, 9.292], [-7.544, -14.261, 9.292], [-1.036, -6.494, 10.202], [-1.036, -1.299, 10.202], [-1.036, -11.689, 10.202], [-4.876, -6.494, 10.202], [-4.876, -1.299, 10.202], [-4.876, -11.689, 10.202], [-2.965, -5.617, 10.249], [-2.965, -0.422, 10.249], [-2.965, -10.812, 10.249], [-6.804, -7.371, 10.249], [-6.804, -2.176, 10.249], [-6.804, -12.566, 10.249], [-0.284, -9.97, 11.148], [-0.281, -4.77, 11.146], [-0.296, -15.161, 11.143], [-4.132, -8.22, 11.158], [-4.118, -3.018, 11.154], [-4.13, -13.412, 11.128], [-1.569, -7.33, 12.088], [-1.573, -2.147, 12.078], [-1.596, -12.522, 12.093], [-5.411, -5.652, 12.093], [-5.442, -0.47, 12.073], [-5.404, -10.838, 12.091], [-2.706, -9.978, 13.019], [-2.698, -4.802, 13.006], [-2.72, -15.195, 12.966], [-6.527, -8.181, 13.016], [-6.534, -2.991, 13.011], [-6.566, -13.392, 12.961], [-0.789, -9.091, 12.962], [-0.796, -3.884, 12.971], [-0.825, -14.284, 12.965], [-4.637, -9.095, 13.024], [-4.629, -3.894, 12.976], [-4.662, -14.301, 12.922], [-4.157, -6.511, 15.78], [-4.243, -1.261, 15.794], [-4.258, -11.73, 15.749], [-0.33, -6.447, 15.78], [-0.383, -1.248, 15.771], [-0.41, -11.779, 15.776], [-7.672, -5.654, 13.821], [-7.711, -0.487, 13.811], [-7.662, -10.872, 13.819], [-3.816, -7.297, 13.831], [-3.814, -2.118, 13.844], [-3.894, -12.504, 13.774], [-5.068, -9.956, 14.884], [-4.995, -4.756, 14.814], [-5.05, -15.185, 14.737], [-1.152, -8.174, 14.771], [-1.214, -2.994, 14.785], [-1.213, -13.466, 14.821], [-6.112, -7.215, 15.599], [-6.164, -2.045, 15.596], [-6.165, -12.608, 15.534], [-2.262, -5.695, 15.66], [-2.313, -0.451, 15.654], [-2.323, -10.985, 15.502], [-8.282, -7.568, 17.475], [-7.268, -4.587, 16.348], [-7.432, -9.913, 16.313], [-5.563, -8.738, 17.657], [-4.5, -5.471, 17.491], [-11.113, -3.152, 16.373], [-9.48, -14.549, 17.881], [-7.598, -12.493, 17.753], [-4.929, -11.29, 17.59], [-10.98, -8.371, 16.314], [-8.709, -17.707, 17.49], [-7.186, -15.046, 16.396], [-3.573, -13.577, 16.253], [-9.733, -10.293, 18.01], [-5.821, -18.461, 18.046], [-11.608, -16.337, 17.804], [-11.331, -6.439, 19.835], [-9.493, -4.803, 18.229], [-11.553, -10.435, 19.9], [-9.555, -8.485, 19.866], [-7.848, -6.344, 19.819], [-5.701, -4.681, 19.886], [-11.52, -14.333, 19.732], [-9.519, -12.399, 19.802], [-7.49, -10.335, 19.525], [-5.738, -8.336, 20.085], [-11.122, -18.576, 19.461], [-9.581, -16.343, 19.874], [-7.555, -14.462, 19.739], [-5.775, -12.438, 19.868], [-7.843, -18.486, 19.825], [-5.705, -16.419, 19.851], [-9.579, -6.534, 21.896], [-7.66, -4.586, 21.896], [-9.579, -10.43, 21.896], [-7.66, -8.482, 21.896], [-5.74, -6.534, 21.896], [-11.499, -4.586, 21.896], [-9.579, -14.327, 21.896], [-7.66, -12.379, 21.896], [-5.74, -10.43, 21.896], [-11.499, -8.482, 21.896], [-9.579, -18.223, 21.896], [-7.66, -16.275, 21.896], [-5.74, -14.327, 21.896], [-11.499, -12.379, 21.896], [-5.74, -18.223, 21.896], [-11.499, -16.275, 21.896], [-11.499, -6.534, 23.891], [-9.579, -4.586, 23.891], [-11.499, -10.43, 23.891], [-9.579, -8.482, 23.891], [-7.66, -6.534, 23.891], [-5.74, -4.586, 23.891], [-11.499, -14.327, 23.891], [-9.579, -12.379, 23.891], [-7.66, -10.43, 23.891], [-5.74, -8.482, 23.891], [-11.499, -18.223, 23.891], [-9.579, -16.275, 23.891], [-7.66, -14.327, 23.891], [-5.74, -12.379, 23.891], [-7.66, -18.223, 23.891], [-5.74, -16.275, 23.891]]}, "work_of_adhesion_is_capped": "The calculated work to part is larger than the metal's own work of cohesion, so the work of adhesion is the latter. The work to part is the interface's, and a margin of under about 0.1 J/m² doesn't settle which would break first.", "notes_on_the_results": {"warnings": ["The first layer's atoms have moved sideways against one another by 1.1 Å in rms, so that layer has turned or rearranged under the rest of the film, and the results are for that structure. In PET-MAD this placing takes 3.15 J/m² to part, against a median of 2.97 for all 16.", "The first layer has been pulled out of shape. For 1 of its 16 Al, the nearest atom of the film's other layers is 3.83 Å away, against 2.77 Å as it was laid. Parting the film just behind that layer wasn't calculated.", "In every placing that PET-MAD tried, some atom left its layer, so this interface is not abrupt.", "By PET-MAD's energies of known phases, these two would react, by 0.15 eV an atom. This is their contact before any new phase has grown."]}, "run_times": ["search of a film's placings with PET-MAD (172 atoms): 197 s on 16 vCPUs (AMD EPYC).", "r²SCAN+rVV10 relaxation of a slab, 6 runs (64 to 172 atoms): 75 to 1,203 s each on 16 vCPUs (Intel Xeon)."]}